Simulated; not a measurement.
{"formula": "BN", "space_group": "P6_3/mmc", "property": "a dopant's or impurity's charge states, levels and formation energy", "of": {"defect": "Sn on B's site"}, "series": ["Guests on B's site in BN (P6_3/mmc)", "Sn on B's site in different crystals"], "results": {"r²SCAN+rVV10": {"method": {"name": "r²SCAN+rVV10 supercell at one k-point, searched from several starting structures in PBEsol, corrected for its size, and set against HSE06's band edges, with the energies of the states that are stable or nearly so from a larger supercell of 200 atoms", "program": "VASP 6.6.1 for the supercells and the alignment of the band edges, and our DFT code for the host's permittivities, gap in HSE06 and competing phases, with our own scripts for the search, the relaxations and the size correction", "known_error": "As it's run here, 16 levels of single donors were 0.12 eV from measured ones on average, or 39% of their mean depth. It gave no value for 4 more, which may be the harder ones. The tests of the method as it's run here weren't blind: the calculation, and our rules for which values count, were refined after results on those cases had been seen, though nothing was fitted to them. With earlier builds and no larger supercell, a blind test missed our pass mark on 20 donors, whose depths were 0.15 eV from measured ones on average (75% of the mean depth). Formation energies were checked only for 8 interstitial 3d metals in Si, and were 0.43 eV (16%) from measured ones on average, and mostly too low.", "formation_energies": "They are VASP's, all lowered by 0.04 eV, which is our DFT code's difference from it on single points at a charge of −1, each with its own elements. That is because VASP's PAW files here are lighter."}, "values": {"host_band_gap_in_HSE06_eV": 5.51, "stable_charges": [1, 0, -1], "transition_levels": [{"charges": "+1/0", "above_valence_band_eV": 2.23, "below_conduction_band_eV": 3.29}, {"charges": "0/-1", "above_valence_band_eV": 2.72, "below_conduction_band_eV": 2.79}], "formation_energy_with_fermi_level_at_valence_band_top_eV": {"+1": 3.55, "0": 5.78, "-1": 8.5}, "formation_energy_with_fermi_level_in_mid_gap_eV": 5.74, "growth_for_these_energies": {"favours_the_defect": "most", "chemical_potentials_from_elements_at_0_K_eV": {"Sn": 0.0, "B": -1.77}, "in_equilibrium_with": ["N₂ gas at 1000 K and 1 bar", "elemental Sn"]}, "unpaired_electrons": {"+1": 0, "0": 1, "-1": 0}, "capture_of_a_carrier": {"charge_before": 0, "captures": "electron", "zero_phonon_line_eV": 2.79, "relaxation_energy_eV": 0.86, "mean_phonon_energy_meV": 75, "huang_rhys_factor": null, "classical_barrier_to_nonradiative_capture_eV": 1.08, "emission_peak_if_radiative_eV": 1.93, "emission_width_at_300_K_eV": 0.63}}, "bader_charges": {"method": "Bader's partition of r²SCAN+rVV10's density in our DFT code, on VASP's structures and spins, in units of e. They are usually much smaller than formal charges.", "by_the_cell's_charge": {"+1": {"guest": 2.2, "atom_that_it_replaces": 2.31, "nearest_neighbours": [{"element": "N", "count": 4, "mean_charge": -2.1, "in_the_perfect_crystal": -2.31}]}, "0": {"guest": 1.66, "atom_that_it_replaces": 2.31, "nearest_neighbours": [{"element": "N", "count": 3, "mean_charge": -2.1, "in_the_perfect_crystal": -2.31}]}, "−1": {"guest": 1.22, "atom_that_it_replaces": 2.31, "nearest_neighbours": [{"element": "N", "count": 3, "mean_charge": -2.17, "in_the_perfect_crystal": -2.31}]}}}, "second_code": {"method": "Our DFT code repeated the stable states in r²SCAN+rVV10 as single points on VASP's structures and spins, with its own PAW files and its own energies of the elements. It then searched each for a lower electronic state, with the spin free and the atoms held. The structures, the band edges, any change in a larger supercell and any hydrogen-like estimate are taken from the first calculation, so those aren't checked.", "levels_above_valence_band": {"(+1/0)": {"VASP_eV": 2.23, "dft_eV": 2.28, "difference_as_percent_of_the_gap": 0.9}, "(0/−1)": {"VASP_eV": 2.72, "dft_eV": 2.75, "difference_as_percent_of_the_gap": 0.5}}, "formation_energy_from_the_elements_in_mid_gap": {"VASP_eV": 7.56, "dft_eV": 7.52, "difference_as_percent": -0.5}, "search_by_charge": {"+1": "It found no state more than 0.05 eV lower.", "0": "It found no state more than 0.05 eV lower.", "−1": "It found no state more than 0.05 eV lower."}}, "g0w0": {"method": "Our DFT code ran G₀W₀ from r²SCAN, without spin–orbit coupling, on the host's own cell, with a k-mesh of 6×6×2, and on the defect's closed shells, with the supercell's 96 sites and one k-point. A closed shell's quasiparticle gives the level with the atoms held, and our own code corrects that for the cell's size, taking its charge as a point. VASP's energy of the relaxation that follows is added where an electron leaves, and subtracted where one arrives. A level that takes several electrons at once is the mean of its steps. These levels weren't converged in the cell's size or checked against measurements, and a d or f level can depend strongly on the functional from which G₀W₀ starts.", "host's_gap_eV": 6.34, "levels": {"(+1/0)": {"r²SCAN+rVV10's_level_as_percent_of_HSE06's_gap": 40, "G₀W₀'s_level_above_its_valence_band_eV": 2.56, "as_percent_of_its_gap": 40, "steps": [{"from_charge": 1, "to_charge": 0, "G₀W₀'s_level_with_the_atoms_held_eV": 4.43, "r²SCAN+rVV10's_relaxation_energy_eV": 1.95, "change_in_a_larger_supercell_eV": 0.07}]}, "(0/−1)": {"r²SCAN+rVV10's_level_as_percent_of_HSE06's_gap": 49, "G₀W₀'s_level_above_its_valence_band_eV": 2.99, "as_percent_of_its_gap": 47, "steps": [{"from_charge": -1, "to_charge": 0, "G₀W₀'s_level_with_the_atoms_held_eV": 2.38, "r²SCAN+rVV10's_relaxation_energy_eV": 0.61, "change_in_a_larger_supercell_eV": 0.01}]}}}}, "HSE06": {"method": {"name": "HSE06 supercell at one k-point, with the atoms relaxed from where r²SCAN+rVV10 left them after a search in PBEsol, and corrected for its size, with r²SCAN+rVV10's changes of energy in a larger supercell of 200 atoms", "program": "Our DFT code, after the semilocal runs in VASP 6.6.1, with our own scripts for the search, the relaxations and the size correction", "known_error": "As it's run here, 19 levels of single donors were 0.10 eV from measured ones on average, or 32% of their mean depth. It gave no value for 1 more, which may be the harder ones. The tests of the method as it's run here weren't blind: the calculation, and our rules for which values count, were refined after results on those cases had been seen, though nothing was fitted to them. With an earlier build of VASP, no larger supercell and the atoms held, a blind test missed our pass mark on 20 donors, whose depths were 0.13 eV from measured ones on average (59% of the mean depth)."}, "values": {"host_band_gap_eV": 5.51, "stable_charges": [1, 0, -1], "transition_levels": [{"charges": "+1/0", "above_valence_band_eV": 2.45, "below_conduction_band_eV": 3.06}, {"charges": "0/-1", "above_valence_band_eV": 2.81, "below_conduction_band_eV": 2.7}]}}, "DD-RSH-CAM": {"method": {"name": "DD-RSH-CAM supercell at one k-point, with the atoms relaxed from where r²SCAN+rVV10 left them after a search in PBEsol, and corrected for its size, with r²SCAN+rVV10's changes of energy in a larger supercell of 200 atoms", "program": "Our DFT code, after the semilocal runs in VASP 6.6.1, with our own scripts for the search, the relaxations and the size correction", "known_error": "As it's run here, 20 levels of single donors were 0.15 eV from measured ones on average, or 50% of their mean depth, and mostly too deep. The tests of the method as it's run here weren't blind: the calculation, and our rules for which values count, were refined after results on those cases had been seen, though nothing was fitted to them. With an earlier build of VASP, no larger supercell and the atoms held, a blind test missed our pass mark on 17 donors, whose depths were 0.19 eV from measured ones on average (79% of the mean depth)."}, "values": {"host_band_gap_eV": 6.73, "stable_charges": [1, 0, -1], "transition_levels": [{"charges": "+1/0", "above_valence_band_eV": 3.2, "below_conduction_band_eV": 3.53}, {"charges": "0/-1", "above_valence_band_eV": 3.56, "below_conduction_band_eV": 3.17}], "capture_of_a_carrier": {"charge_before": 1, "captures": "electron", "zero_phonon_line_eV": 3.53, "relaxation_energy_eV": 1.85, "mean_phonon_energy_meV": 65, "huang_rhys_factor": 28.6, "classical_barrier_to_nonradiative_capture_eV": 0.38, "emission_peak_if_radiative_eV": 1.68, "emission_width_at_300_K_eV": 0.88}}}}, "formation_energy_from_the_elements_in_mid_gap": {"about": "The guest comes from its element at 0 K, and any atom that it replaces returns to its own, so no compound limits their chemical potentials. The Fermi level is in the middle of HSE06's gap, and each method has its own lowest charge there. The elements have r²SCAN's structures and magnetic orders in each method, but for weak moments and moves worth under 0.05 eV, and any change that r²SCAN found in a larger supercell is added in each. Unless it's noted otherwise, the r²SCAN and rev-vdW-DF2 values are VASP's, shifted by our DFT code's difference from it on single points in r²SCAN. The HSE06 value comes from the same code and supercells as its levels, with no dispersion forces. The rev-vdW-DF2 value comes from single points in VASP on r²SCAN's structures and spins, at each charge within 0.5 eV of the lowest in r²SCAN. HSE06's and rev-vdW-DF2's formation energies haven't been checked against measurements. The charge in mid-gap is −1 in r²SCAN+rVV10, 0 in HSE06, −1 in rev-vdW-DF2.", "r²SCAN+rVV10": {"program": "VASP, shifted towards our DFT code", "charge": -1, "energy_eV": 7.52}, "HSE06": {"program": "our DFT code", "charge": 0, "energy_eV": 7.92, "by_charge_with_fermi_level_at_valence_band_top_eV": {"+1": 5.47, "0": 7.92, "−1": 10.73}}, "rev-vdW-DF2": {"program": "VASP, shifted towards our DFT code", "charge": -1, "energy_eV": 7.25}, "agreement": {"on_the_sign": "they agree", "spread_eV": 0.67, "spread_as_percent_of_the_mean_size": 9}}, "explaining_quantities": {"about": "These are for the first supercell, and the charges that came out stable, except those whose energy is only an estimate. Each functional relaxes from the last one's structure, and stops once it's predicted to gain under 8 meV more (16 in r²SCAN, after its first step), so distances may be a few hundredths of an Å off its own minimum, or still the last one's. One k-point can split bonds that should be equal, by as much as 6% for a soft centre in a narrow gap, and so a splitting of that size doesn't show a real distortion. A guest's move off its site may be false too. Orbitals are Kohn–Sham ones at the supercell's one k-point, which misses the band edges, and count from that functional's own valence-band top with no correction for the cell's charge, so they aren't transition levels. The nearest atoms needn't all be bonded.", "host_band_edges_on_r²SCAN+rVV10's_structure_with_the_mean_potentials_aligned": {"r²SCAN+rVV10": {"valence_band_top_eV": 0.0, "conduction_band_bottom_eV": 4.76}, "HSE06": {"valence_band_top_eV": -0.55, "conduction_band_bottom_eV": 4.96}}, "host_static_permittivity_in_r²SCAN_principal_values": [3.2, 6.3, 6.3], "r²SCAN+rVV10": {"moments_and_shares": "within VASP's atomic spheres", "nearest_atoms_of_the_replaced_atom_Å": {"N": [1.44, 1.44, 1.44]}, "by_charge": {"+1": {"nearest_atoms_Å": {"N": [1.91, 1.91, 1.91, 2.19]}, "guest_off_its_site_Å": 1.23, "largest_move_of_a_host_atom_Å": 0.44, "the_cell's_moment_μB": 0, "highest_filled_orbital": {"eV": -0.06, "percent_on_the_guest": 1}, "lowest_empty_orbital": {"eV": 3.51, "percent_on_the_guest": 46}}, "0": {"nearest_atoms_Å": {"N": [1.98, 1.98, 2.02]}, "guest_off_its_site_Å": 1.02, "largest_move_of_a_host_atom_Å": 0.59, "the_cell's_moment_μB": 1, "moment_on_the_guest_μB": 0.35, "highest_filled_orbital": {"eV": 1.17, "percent_on_the_guest": 43}, "lowest_empty_orbital": {"eV": 2.29, "percent_on_the_guest": 50}}, "-1": {"nearest_atoms_Å": {"N": [2.06, 2.06, 2.07]}, "guest_off_its_site_Å": 0.83, "largest_move_of_a_host_atom_Å": 0.61, "the_cell's_moment_μB": 0, "highest_filled_orbital": {"eV": 1.61, "percent_on_the_guest": 47}, "lowest_empty_orbital": {"eV": 4.97, "percent_on_the_guest": 12}}}}, "HSE06": {"moments_and_shares": "Hirshfeld's and Voronoi's, in our DFT code", "nearest_atoms_of_the_replaced_atom_Å": {"N": [1.44, 1.44, 1.44]}, "by_charge": {"+1": {"nearest_atoms_Å": {"N": [1.91, 1.91, 1.91, 2.18]}, "guest_off_its_site_Å": 1.16, "largest_move_of_a_host_atom_Å": 0.4, "the_cell's_moment_μB": 0, "highest_filled_orbital": {"eV": -0.08, "percent_on_the_guest": 0}, "lowest_empty_orbital": {"eV": 4.5, "percent_on_the_guest": 33}}, "0": {"nearest_atoms_Å": {"N": [1.96, 1.97, 1.99]}, "guest_off_its_site_Å": 0.98, "largest_move_of_a_host_atom_Å": 0.54, "the_cell's_moment_μB": 1, "moment_on_the_guest_μB": 0.44, "highest_filled_orbital": {"eV": 1.48, "percent_on_the_guest": 36}, "lowest_empty_orbital": {"eV": 3.25, "percent_on_the_guest": 40}}, "-1": {"nearest_atoms_Å": {"N": [2.05, 2.05, 2.06]}, "guest_off_its_site_Å": 0.85, "largest_move_of_a_host_atom_Å": 0.59, "the_cell's_moment_μB": 0, "highest_filled_orbital": {"eV": 1.89, "percent_on_the_guest": 40}, "lowest_empty_orbital": {"eV": 5.72, "percent_on_the_guest": 7}}}}, "DD-RSH-CAM": {"moments_and_shares": "Hirshfeld's and Voronoi's, in our DFT code", "nearest_atoms_of_the_replaced_atom_Å": {"N": [1.44, 1.44, 1.44]}, "by_charge": {"+1": {"nearest_atoms_Å": {"N": [1.9, 1.91, 1.91, 2.17]}, "guest_off_its_site_Å": 1.09, "largest_move_of_a_host_atom_Å": 0.34, "the_cell's_moment_μB": 0, "highest_filled_orbital": {"eV": -0.1, "percent_on_the_guest": 0}, "lowest_empty_orbital": {"eV": 5.72, "percent_on_the_guest": 32}}, "0": {"nearest_atoms_Å": {"N": [1.96, 1.96, 1.98]}, "guest_off_its_site_Å": 0.94, "largest_move_of_a_host_atom_Å": 0.48, "the_cell's_moment_μB": 1, "moment_on_the_guest_μB": 0.44, "highest_filled_orbital": {"eV": 1.68, "percent_on_the_guest": 37}, "lowest_empty_orbital": {"eV": 4.48, "percent_on_the_guest": 40}}, "-1": {"nearest_atoms_Å": {"N": [2.04, 2.04, 2.04]}, "guest_off_its_site_Å": 0.82, "largest_move_of_a_host_atom_Å": 0.57, "the_cell's_moment_μB": 0, "highest_filled_orbital": {"eV": 2.21, "percent_on_the_guest": 41}, "lowest_empty_orbital": {"eV": 6.95, "percent_on_the_guest": 7}}}}}, "structure": {"host": {"relaxed_in": "r²SCAN+rVV10", "relaxed_by": "our DFT code", "cell": {"a": 2.501, "c": 6.529}, "sites": [["B", "2c", "1/3", "2/3", 0.25], ["N", "2d", "1/3", "2/3", 0.75]], "starting_structure": "a measured one from the Crystallography Open Database"}, "defect_in_r²SCAN+rVV10": {"supercell_vectors_Å": [[3.751, -6.497, 6.529], [-7.502, 0.0, 6.529], [-5.001, -8.662, 0.0]], "the_16_nearest_atoms_from_the_guest_by_charge_Å": {"+1": [["N", 1.47, -0.84, -0.89], ["N", 0.01, 1.7, -0.87], ["N", -1.45, -0.83, -0.92], ["N", 0.01, 0.01, 2.19], ["B", 1.31, -0.74, 2.29], ["B", -1.29, -0.74, 2.31], ["B", 0.01, 1.51, 2.31], ["B", -1.27, 2.25, -1.13], ["B", -2.57, 0.0, -1.16], ["B", 1.32, -2.22, -1.14], ["B", 2.59, -0.01, -1.13], ["B", -1.29, -2.21, -1.2], ["B", 1.28, 2.24, -1.16], ["N", -2.49, 1.45, -1.11], ["N", 0.01, -2.88, -1.15], ["N", 2.51, 1.45, -1.13]], "0": [["N", 1.61, -0.6, -0.97], ["N", 0.19, 1.86, -0.65], ["N", -1.17, -0.56, -1.54], ["B", -1.08, -1.98, -1.4], ["B", -2.35, 0.21, -1.31], ["N", 0.23, 0.23, 2.71], ["B", 1.52, -1.99, -1.16], ["B", -1.05, 2.45, -0.96], ["B", -1.04, -0.51, 2.6], ["B", 2.77, 0.2, -0.95], ["N", 0.21, -2.67, -1.23], ["B", 1.47, 2.43, -0.86], ["B", 1.49, -0.51, 2.58], ["N", -2.28, 1.66, -1.08], ["B", 0.22, 1.68, 2.59], ["N", 2.71, 1.66, -0.86]], "-1": [["N", -1.41, -0.8, 1.26], ["N", -0.04, 1.58, 1.32], ["N", 1.37, -0.82, 1.31], ["B", 1.21, 2.2, 1.17], ["B", 2.53, -0.05, 1.15], ["B", 1.28, -2.21, 1.12], ["B", -1.32, -2.19, 1.12], ["B", -1.28, 2.21, 1.14], ["B", -2.58, -0.04, 1.1], ["N", -0.03, -0.01, -3.04], ["N", 2.47, 1.43, 1.07], ["N", -0.02, -2.9, 1.03], ["N", -2.53, 1.43, 1.02], ["B", 1.21, -0.73, -2.79], ["B", -0.03, 1.42, -2.78], ["B", -1.27, -0.73, -2.8]]}}}, "notes": {"on all the methods": ["Charges from +1 to −1 were calculated, in a supercell of 96 atoms whose images lie 9.9 Å apart. There, at one mean-value k-point, away from Γ, VASP relaxed 50 defect structures with PBEsol, and then, with r²SCAN+rVV10, the best at each charge that the defect held. A relaxation stops, often at its first step in the second functional, once it is predicted to gain under 4 meV more in the first or 8 meV in the second (16 after its first step), and that gain is counted. One that runs out of steps may have up to 50 meV left. The size correction (after Kumagai and Oba) uses a static permittivity of 3.2 to 6.3 by axis. Of the structures in PBEsol, 36 began from random distortions, at charges of +1, 0 and −1. Where PBEsol left other forms near the best there, the lowest few were relaxed in r²SCAN+rVV10 too. Last, six in PBEsol began from the best structure of a nearby charge. That stage found no clearly lower state that is counted.", "Each layer's mean position in its plane was held, since in a supercell one defect can make whole layers slide, as it couldn't in a large crystal.", "Only the nearest neighbours are listed, so longer bonds may be left out.", "Every value leaves out spin–orbit coupling, which in r²SCAN+rVV10 hardly changes the host's gap.", "The host was relaxed with its symmetry kept. On a coarser k-mesh that both codes took, VASP's gap with the supercell's PAW files differs from our DFT code's in HSE06 by −0.008 eV (−0.1%), and in DD-RSH-CAM by −0.008 eV (−0.1%).", "DD-RSH-CAM's share of exact exchange comes from the electronic permittivity in r²SCAN, and wasn't made self-consistent. Fitted to the screening in the random-phase approximation on r²SCAN's bands, its inverse range is 1.42 Å⁻¹.", "The search can still miss a lower structure. In 91 settled defects of a random sample, twelve further random starting structures at each charge that they held lowered the least energy at some Fermi level by over 0.1 eV in 11, in r²SCAN's first supercell. The median of those falls was 0.4 eV (17% of the gap), and the largest 1.9 eV. Counting unstable charges too, 27 of 424 states fell by over 0.1 eV. This record's values include no such further random structures.", "To scale any error here, 0.1 eV is 1.8% of this crystal's gap in HSE06. The tests and other runs of ours that the methods' notes cite mostly used earlier builds of the programs."], "on r²SCAN+rVV10": ["Aligned by the mean electrostatic potential, HSE06's valence-band top lies 0.55 eV below r²SCAN+rVV10's, and its conduction-band bottom 0.21 eV above r²SCAN+rVV10's, whose gap is 4.76 eV with the supercell's settings. Unless it is said below, a deep level stays put while those edges move, so its depth changes by that edge's shift.", "With r²SCAN+rVV10, VASP also relaxed the states that are stable or nearly so in a larger supercell, of 200 atoms whose images lie 12.5 Å apart, and corrected them likewise. That changed their energies by −0.09 eV at +1, −0.02 eV at 0 and −0.02 eV at −1. The results include those changes, while the structures and the relaxation that follows a capture are the first cell's. Any other charge takes the change of the nearest one that was repeated. Counting from the valence-band top, the first cell alone gave (+1/0) at 2.16 eV; (0/−1) at 2.72 eV.", "At a charge of +1, it has 4 N at 1.91 to 2.19 Å, where B had 3 N at 1.44 Å, and lies 1.2 Å off the site. At a charge of 0, with one unpaired electron and 48% of the atoms' spin on one Sn, it has 3 N at 1.98 to 2.02 Å, where B had 3 N at 1.44 Å, and lies 1.0 Å off the site. At a charge of −1, it has 3 N at 2.06 Å, where B had 3 N at 1.44 Å, and lies 0.8 Å off the site.", "At a charge of 0 the defect can capture an electron from the conduction-band bottom, which frees 2.79 eV. The atoms then move, by 5.6 amu^½ Å in mass-weighted distance, and give 0.86 eV to phonons, so the emission peaks at 1.93 eV. Of that relaxation, 0.13 eV is the correction for the cell's size, mostly for the ions' polarisation beyond it. The motion and its forces are only those within the cell. By the forces that set off that motion, the phonons' mean energy is 75 meV. That makes the band 0.60 eV wide at half its height in the cold, and 0.63 eV at 300 K. The two states' parabolas cross 1.1 eV up, which is the classical barrier to capture without light. Any error in HSE06's gap passes into these energies. Stiff modes rule the phonons' mean energy, and far softer ones the atoms' motion, so that Huang–Rhys factor can't be trusted. In our tests of an earlier version of this method in GaN, emission peaks were 0.15 to 0.9 eV too low, or 4 to 26% of its gap.", "N₂ is taken as no richer than at 1000 K and 1 bar, and all else is at 0 K.", "The supercell's shape and volume were held, and the strain around this Sn reaches its images, so the formation energies may be too high or too low.", "HSE06 often makes so wide a gap too narrow, by a few tenths of an eV or, in the widest, by over 2 eV, so levels may lie further from one edge or both than is given, and one just inside the true gap may be missed. The edges' error also passes into the formation energies of charged states, and of those with a shallow or localised carrier.", "The chemical potentials rest on energies at 0 K in r²SCAN+rVV10, by our DFT code, of the elements, the host and any competing phases, each relaxed within its symmetry and searched for lower magnetic states in small cells. Those phases were picked from lists of known and predicted crystals by earlier calculations and learned potentials' estimates, so one may have been missed. Unmeasured cells that seem to be only the host with a little of the guest weren't counted."], "on HSE06": ["Our DFT code then relaxed the perfect cell and three of the defect's structures in HSE06, on the same lattice but without dispersion forces. The perfect cell's atoms hardly moved. The valence-band top is the perfect cell's highest level, moved by HSE06's step from its k-point to the true top, and the gap of 5.5 eV is HSE06's by our DFT code.", "At each structure's end our DFT code searched for a lower electronic state, with the net spin free. The atoms were held in that search, so it can miss a state that is lower only once they have moved. For the states that count it found none more than 0.03 eV lower.", "With r²SCAN+rVV10, VASP also relaxed the states that are stable or nearly so in a larger supercell, of 200 atoms whose images lie 12.5 Å apart, and corrected them likewise. That changed their energies by −0.09 eV at +1, −0.02 eV at 0 and −0.02 eV at −1. HSE06 wasn't run in that cell, and its energies at those charges are given the same changes. Any other charge takes the change of the nearest one that was repeated.", "Counting from the valence-band top, the study from r²SCAN+rVV10's energies, in the same gap, has (+1/0) at 2.23 eV; (0/−1) at 2.72 eV.", "At a charge of +1, it has 4 N at 1.91 to 2.18 Å, where B had 3 N at 1.44 Å, and lies 1.2 Å off the site. At a charge of 0, with one unpaired electron and 44% of the atoms' spin on one Sn, it has 3 N at 1.97 Å, where B had 3 N at 1.44 Å, and lies 1.0 Å off the site. At a charge of −1, it has 3 N at 2.05 Å, where B had 3 N at 1.44 Å, and lies 0.8 Å off the site.", "The defect's own relaxation in HSE06 gained 0.05 eV at +1, 0.04 eV at 0 and 0.03 eV at −1.", "Of that relaxation, 0.13 eV is the correction for the cell's size, mostly for the ions' polarisation beyond it. The motion and its forces are only those within the cell. By the forces that set off that motion, the phonons' mean energy is 85 meV. That makes the band 0.57 eV wide at half its height in the cold, and 0.59 eV at 300 K. The two states' parabolas cross 1.6 eV up, which is the classical barrier to capture without light. Any error in HSE06's gap passes into these energies. Stiff modes rule the phonons' mean energy, and far softer ones the atoms' motion, so that Huang–Rhys factor can't be trusted. This hybrid's light, as it's calculated here, wasn't checked against measurement.", "HSE06 often makes so wide a gap too narrow, by a few tenths of an eV or, in the widest, by over 2 eV, so levels may lie further from one edge or both than is given, and one just inside the true gap may be missed."], "on DD-RSH-CAM": ["Our DFT code then relaxed the perfect cell and three of the defect's structures in DD-RSH-CAM, on the same lattice but without dispersion forces. The perfect cell's atoms hardly moved. The valence-band top is the perfect cell's highest level, moved by DD-RSH-CAM's step from its k-point to the true top, and the gap of 6.7 eV is DD-RSH-CAM's by our DFT code. DD-RSH-CAM's share of exact exchange falls from 100% at short range to 26% at long range, which is the inverse of the crystal's electronic permittivity, and is half way between at 0.3 Å.", "At each structure's end our DFT code searched for a lower electronic state, with the net spin free. The atoms were held in that search, so it can miss a state that is lower only once they have moved. For the states that count it found none more than 0.03 eV lower.", "With r²SCAN+rVV10, VASP also relaxed the states that are stable or nearly so in a larger supercell, of 200 atoms whose images lie 12.5 Å apart, and corrected them likewise. That changed their energies by −0.09 eV at +1, −0.02 eV at 0 and −0.02 eV at −1. DD-RSH-CAM wasn't run in that cell, and its energies at those charges are given the same changes. Any other charge takes the change of the nearest one that was repeated.", "As the Fermi level rises through the gap, the defect's charge goes from +1 to 0, then −1. (+1/0) lies 3.20 eV above the valence-band top and 3.53 eV below the conduction-band bottom. (0/−1) lies 3.56 eV above the valence-band top and 3.17 eV below the conduction-band bottom.", "Counting from the valence-band top, the study from r²SCAN+rVV10's energies, in HSE06's gap of 5.5 eV, has (+1/0) at 2.23 eV; (0/−1) at 2.72 eV. That puts (+1/0) 3.29 eV and (0/−1) 2.79 eV below HSE06's conduction-band bottom.", "At a charge of +1, it has 4 N at 1.90 to 2.17 Å, where B had 3 N at 1.44 Å, and lies 1.1 Å off the site. At a charge of 0, with one unpaired electron and 44% of the atoms' spin on one Sn, it has 3 N at 1.96 to 1.98 Å, where B had 3 N at 1.44 Å, and lies 0.9 Å off the site. At a charge of −1, it has 3 N at 2.04 Å, where B had 3 N at 1.44 Å, and lies 0.8 Å off the site.", "The defect's own relaxation in DD-RSH-CAM gained 0.12 eV at +1, 0.12 eV at 0 and 0.07 eV at −1.", "At a charge of +1 the defect can capture an electron from the conduction-band bottom, which frees 3.53 eV. The atoms then move, by 4.7 amu^½ Å in mass-weighted distance, and give 1.85 eV to phonons, so the emission peaks at 1.68 eV. Of that relaxation, 0.13 eV is the correction for the cell's size, mostly for the ions' polarisation beyond it. The motion and its forces are only those within the cell. By the forces that set off that motion, the phonons' mean energy is 65 meV, and so the Huang–Rhys factor is 29. That makes the band 0.81 eV wide at half its height in the cold, and 0.88 eV at 300 K. The two states' parabolas cross 0.38 eV up, which is the classical barrier to capture without light. Any error in DD-RSH-CAM's gap passes into these energies. Stiff modes rule the phonons' mean energy, so the Huang–Rhys factor is a lower bound. This hybrid's light, as it's calculated here, wasn't checked against measurement."]}, "run_times": ["HSE06 single point, with a search for lower states, in our DFT code (96 atoms): 127 s on 8 vCPUs (AMD EPYC).", "HSE06 relaxation, with a search for lower states, in our DFT code, 2 runs (96 atoms): 59 to 1,485 s each on 8 vCPUs (AMD EPYC, Intel Xeon).", "HSE06 band edges of the host in our DFT code (4 atoms): 4 s on 16 vCPUs (AMD EPYC).", "HSE06 relaxation, with a search for lower states, in our DFT code, 3 runs (96 atoms): 20 to 23 s each on one H200.", "DD-RSH-CAM single point, with a search for lower states, in our DFT code (96 atoms): 214 s on 8 vCPUs (AMD EPYC).", "DD-RSH-CAM relaxation, with a search for lower states, in our DFT code (96 atoms): 92 s on 8 vCPUs (AMD EPYC).", "DD-RSH-CAM band edges of the host in our DFT code (4 atoms): 5 s on 16 vCPUs (AMD EPYC).", "DD-RSH-CAM relaxation, with a search for lower states, in our DFT code, 3 runs (96 atoms): 19 to 38 s each on one H200.", "HSE06 single point, with a search for lower states, in our DFT code (96 atoms): 14 s on one H200.", "DD-RSH-CAM single point, with a search for lower states, in our DFT code (96 atoms): 16 s on one H200.", "HSE06 single point of a reference in our DFT code, 2 runs (2 to 12 atoms): 19 to 26 s each on 8 vCPUs (AMD EPYC).", "r²SCAN+rVV10 single point, with a search for lower states, in our DFT code, 4 runs (96 atoms): 48 to 113 s each on 8 vCPUs (AMD EPYC, Intel Xeon).", "r²SCAN+rVV10 single point of a reference in our DFT code, 2 runs (2 to 12 atoms): 7 to 8 s each on 8 vCPUs (AMD EPYC).", "G₀W₀ of the host in our DFT code (4 atoms): 4 s on 32 vCPUs (AMD EPYC).", "G₀W₀ of a doped supercell in our DFT code, 2 runs (96 atoms): 67 to 70 s each on 16 vCPUs (AMD EPYC)."]}